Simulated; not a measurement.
{"material": "amorphous SiO₂/largely crystalline HfO₂ with an oxide layer of 75% Gd and 25% Li", "family": "dipole layers between amorphous silica and largely crystalline hafnia", "design": {"dopant": "Gd", "codopant": "Li", "share": 25}, "added_cations_1e14_per_cm2": {"Gd": 5.44, "Li": 1.81}, "method": "Learned potentials made this structure. NEP89 quenched the two films, and PET-MAD relaxed them, and then, with every mass set to 25 u, melted the middle of the stack at 5000 K, held it at 3200 K for 4.5 ps, cooled it to 1400 K in 9 ps and then to 100 K, and relaxed it. r²SCAN in VASP at 420 eV (PAW, Γ point, dipole correction) then relaxed it for up to 12 steps, towards 0.12 eV/Å. Atoms tagged 0 stayed where the potentials put them, and those tagged 2 moved as one body. A threshold shift is the vacuum step of a blank, which is the same stack with a layer of HfO₂, less this stack's. The learned potential is poor for open 4f shells, so it melted Y in place of Gd, and only the DFT relaxation tells the two apart. There Gd is trivalent, with its 4f electrons held in the core, so their levels are left out of the gap. Our DFT code has no PAW file of Eu, Gd or Yb with 4f in the core, so VASP calculated these cells. The undoped ones are our DFT code's.", "check_against_measurements": {"summary": "This method missed its check against measured shifts twice. At first, against the stack with no layer, only three of La, Al, Y, Mg and Sc had the right sign, where four were asked. The blank was brought in after that, and Ti, Ta, Sr and three lanthanides were tried, the last with Y standing in for them in the melt. Differences between layers were then 0.32 V off (root mean square), where 0.25 was allowed and predicting no change gives 0.44. Against the blank, ten of the 11 shifts were too negative, and two of the three measured as positive weren't reproduced. The most negative shift was about twice the largest reported for it, and for the four new elements with negative measured shifts, differences were no better than predicting none. So the check supports a large change's direction, and not its size. Most measured doses are unknown, and two values are inferred from abstracts. The other elements, and the gap, thickness and energy, are unchecked.", "properties": {"threshold shift": {"bar": "missed, with differences between layers 0.32 V off, where 0.25 was allowed and predicting no change gives 0.44, and two of three measured positive shifts not reproduced", "least_change_taken_as_resolved": "0.75 V"}}}, "limits": "There is no silicon channel, gate metal or fixed charge, and the layer was put at the interface by hand. The potentials have no explicit long-range electrostatics. PET-MAD's energies favour large dipoles more than r²SCAN's do, so it probably exaggerates differences between layers. The slab's free faces can set its gap. The melt's height is fixed by an assumed volume for each oxide, which the added thickness mostly repeats.", "zero_of_the_shifts": "The blank only adds HfO₂ to HfO₂, which should shift nothing, yet its vacuum step lies 0.26 ± 0.05 V from that of the stack with no layer, for an unknown cause. So the zero of these shifts is unsure by about that much, and those from the blank were mostly more negative than the measured ones.", "cells": 126, "threshold_shift_V": {"mean": -0.629, "standard_error": 0.085}, "added_thickness_angstrom": {"mean": 2.178, "standard_error": 0.022}, "slab_gap_r2SCAN_plus_HSE06_opening_eV": {"mean": 4.95, "standard_error": 0.081}, "energy_per_cation_from_crystalline_oxide_eV": {"mean": -0.267, "standard_error": 0.029}, "single_cells_shifts_V": [-1.23, -0.21, -0.95, 0.75, -0.33, 0.46, 0.43, -0.12, -1.74, -0.7, -0.43, 1.32, -0.58, -0.93, -1.41, 0.56, 0.04, -3.06, -0.23, 0.63, -1.6, -0.09, -0.5, -1.42, -0.63, 0.31, -1.77, -1.21, 1.21, -0.53, 1.23, -1.02, -1.05, -0.14, 0.15, -0.53, 0.05, 0.03, 1.31, -0.81, -0.38, -0.14, -1.7, -0.75, 0.63, -0.68, 0.03, -0.54, -0.21, -0.15, -0.28, -1.75, -0.07, 0.67, -1.37, 0.55, -0.75, -0.27, -0.21, -0.36, -0.74, -0.99, -0.27, -0.82, -0.4, -0.54, -1.36, 0.44, -0.3, -2.0, 1.01, 1.51, 1.63, 0.25, -2.23, -2.82, -0.76, -3.0, 0.36, -1.29, -1.16, -0.81, -1.73, -0.64, -0.95, -0.33, -0.55, -2.14, -1.28, -1.0, -0.34, -0.07, -0.82, -1.3, -1.68, -0.83, -2.01, -1.13, -2.91, -1.55, 0.39, -0.05, -0.73, -1.18, -0.23, -0.77, 0.3, -0.52, -1.59, -1.81, -1.82, -3.09, -0.05, -1.63, -2.11, -0.46, -0.9, 0.16, -0.35, -0.51, -0.27, -1.9, -1.03, -0.08, -0.56, -0.55], "report": "Means over 126 cells, each ± its standard error. Learned potentials melted, quenched and relaxed them, and r²SCAN relaxed their middles further.\nLeft out: 2 because an atom of the melt reached an outer face.\nThreshold shift from the blank: −0.63 ± 0.08 V. Single cells scatter by 0.95 V, with quartiles of −1.20, −0.55 and −0.08 V.\nThat is a dipole of −0.23 ± 0.03 D for each added cation, counted positive where the hafnia's side is positive.\nFrom the stack with no layer, the shift would be −0.37 ± 0.08 V. The check against measurements didn't settle which zero is better.\nFormal ionic charges on the same atoms, with no electronic screening, would give −0.78 ± 0.32 V from the blank.\nMeasured with Gd alone, in other stacks: about −0.35 V from a cap of unknown dose, though +0.11 V without the gate's silicon overlayer (Caraveo-Frescas et al., Applied Physics Letters, 2012).\nNo measured shift was compared for Li.\nGd: effective coordination number 5.2, with Gd–O bonds of 2.29 Å. Of its oxygens, 46% also bind Si and 62% Hf. Its depths have a standard deviation of 1.9 Å.\nLi: effective coordination number 3.0, with Li–O bonds of 1.96 Å. Of its oxygens, 69% also bind Si and 38% Hf. Its depths have a standard deviation of 2.9 Å.\nAgainst the stack with no layer, Si–O–Si bridges change by −2.5 ± 0.2 a cell, and oxygens on just one Si by +5.1 ± 0.4. Against the blank, whose HfO₂ itself opens about two bridges, they change by −0.4 ± 0.2 and +1.0 ± 0.4.\nThickness added to the stack with no layer: +2.18 ± 0.02 Å. The melt was held 2.31 Å taller, by an assumed 31.8 Å³ for each added cation with its oxygen, so this thickness mostly repeats an input.\nGap of the whole slab: 4.95 ± 0.08 eV, against 5.09 in the blank. It is r²SCAN's mean of 3.87 eV, plus the 1.08 eV that HSE06 adds in 4 of the cells.\nIn r²SCAN the highest filled state lies 93% on O, with 30% in the two unmelted outer layers. In r²SCAN the lowest empty state lies 58% on Hf, 24% on O, 10% on Gd, 8% on Si, with 62% in the two unmelted outer layers. A state's shares are of its weight inside VASP's PAW spheres, and another division would give other shares.\nEnergy to take in a cation from Gd₂O₃ (space group 206, relaxed in r²SCAN in VASP) and Li₂O (space group 225, relaxed in r²SCAN in VASP): −0.27 ± 0.03 eV. It includes what the fast quench leaves in the glass.\nThe learned potential is poor for open 4f shells, so it melted Y in place of Gd, and only the DFT relaxation tells the two apart. The undoped ones are our DFT code's.\nr²SCAN's root mean square force on the melted atoms was 0.31 eV/Å before it relaxed them. The largest force left in a cell has a median of 0.17 eV/Å, and is at most 1.40.", "run_times": ["melt and quench of 2 cells with the learned potential PET-MAD, 64 runs (162 atoms): 2,185 to 7,418 s each on 4 vCPUs (AMD EPYC, Intel Xeon).", "r²SCAN relaxation in VASP, 126 runs (162 atoms): 1,263 to 5,955 s each on 16 vCPUs (AMD EPYC, Intel Xeon).", "HSE06 single point in VASP, 4 runs (162 atoms): 1,555 to 2,656 s each on 16 vCPUs (AMD EPYC)."]}